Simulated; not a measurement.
{"step": "SiHSiH* → 2 SiH*", "face": "Ru(10-11)", "about": "Part of a network of reactions for the thermal atomic layer deposition of Ru on itself. The slab was cut from the crystal at rev-vdW-DF2's lattice (a = 2.711, c = 4.276 Å), and is 6.5 Å thick, with its lowest 50% of atoms held. In rev-vdW-DF2 its surface energy is 10% above that of the lowest face that was tried, (0001). In rev-vdW-DF2's tests of this slab with Cl, CO and an adatom, a finer k-mesh than the energies' moved an energy of adsorption by up to 0.02 eV (1.0%), a wider cell (where the site was the same) by 0.008 eV (0.4%), and more held layers by 0.09 eV (4.8%), where the percentages are of those energies' mean size.", "method": "Plane-wave PAW DFT in our DFT code. rev-vdW-DF2 made the structures and vibrations, from starts that learned potentials proposed, and r²SCAN+rVV10, optB88-vdW and RPBE are single points on those structures. optB88-vdW is close kin to rev-vdW-DF2, so their agreement shows little, and RPBE has no dispersion, so it binds large fragments too weakly. A star marks what is adsorbed. Each fragment is alone in its cell on a clean face, where a film that grows is crowded and rough. Energies are electronic, with no zero-point energy unless they say so. The slab is Ru56, with its lowest 28 atoms held, in a cell of 0.93 nm² by 22.5 Å, with a dipole correction. Its k-mesh is 2×2 shifted for structures and 3×3 for energies, which are extrapolated from a Gaussian smearing of 0.2 eV. Each energy had a search for lower electronic states. rev-vdW-DF2's also tested for a magnet, and the other methods have spin only where it found one. Wavenumbers are with the slab held still, so by the reduced mass the stretch of a bond to one of its atoms is too low, by up to about half where that atom is much the lighter. Reactants and products are each at their lowest found, and apart, from runs that aren't among those timed here. Atoms count as bonded within 1.22 times the sum of their covalent radii plus 0.1 Å, and hollows of different stacking aren't told apart.", "search": "The learned potential PET-MAD began 18 scans and 40 guesses with the bonds half made, and refined the lowest, which it also tried at 24 other places. Another learned potential climbed from 32 copies of the lowest tops. DFT tried 1 of the lowest paths, and a lower one may exist. Moves between sites and conformers are taken to be faster than the step. One calculator jumped between all these structures, which is the likely cause of any warning on its trajectory's energy.", "known_errors": ["Against 15 barriers of small molecules on Ru, Rh, Ir and NiAl, derived from measurements (three are those of functionals that match molecular beams, one of them RPBE), the mean absolute error was 0.41 eV (46% of the mean size) in rev-vdW-DF2, 0.50 (55%) in r²SCAN+rVV10, 0.35 (39%) in optB88-vdW and 0.16 (18%) in RPBE. On average rev-vdW-DF2 put the 7 from the gas 0.56 eV (77%) too low, the 5 splittings on the surface 0.29 eV (31%) too low and the 3 recombinations 0.28 eV (22%) too high. In rev-vdW-DF2, 29 differences between them of over 0.2 eV (0.87 on average) were 58% off, and 86% had the right sign. So rev-vdW-DF2 missed our pass mark (0.2 eV and 25%, with differences under 50% off and 85% right in sign). RPBE met it. Trends between faces are barely tested. No measured case had a halogen, a precursor or a large ligand, or was on Mo or a silicide.", "A random 162 steps were searched again on PET-MAD alone, about three times as hard and from another seed. In rev-vdW-DF2 its top was over 0.1 eV lower (about 14% of a typical barrier) in 24, and that much higher in 11. Only 10 of the lower ones were converged saddles that lead to the products, and those were at most 0.5 eV lower.", "As a test of the program alone, VASP made r²SCAN+rVV10 single points on the same structures for 1099 steps of smaller fragments without spin. Its barriers differed from our DFT code's by a mean 0.004 eV (0.6% of their mean size), and by at most 0.03."], "outcome": "The top is a saddle that was converged on DFT's forces, with a negative curvature along its mode. DFT relaxations from its two sides gave the structures before and after it. Those could stop at 0.05 eV/Å, so either may be a shelf and no true minimum.", "top_above_the_reactants_eV": {"rev-vdW-DF2": 0.72, "r²SCAN+rVV10": 0.79, "optB88-vdW": 0.69, "RPBE": 0.74, "range": "0.10 eV, 14% of their mean size (0.10 eV without RPBE)"}, "reaction_energy_eV": {"rev-vdW-DF2": -0.05, "r²SCAN+rVV10": -0.04, "optB88-vdW": -0.07, "RPBE": -0.03, "range": "0.04 eV, of values near zero (0.03 eV without RPBE)", "signs": "too near zero to tell"}, "rates": {"about": "By transition-state theory, at kT/h over the highest in free energy of the top and the two sides, with no tunnelling, diffusion or count of equivalent paths. Where two fragments meet, a constant is per site, and is to be multiplied by both coverages. The adsorbate's atoms vibrate harmonically on a rigid slab, with imaginary modes and those under 50 cm⁻¹ raised to that, which understates the entropy of what is loosely bound.", "°C": [200, 300, 400], "forward": {"rev-vdW-DF2_zero_point_change_to_the_top_eV": -0.02, "rev-vdW-DF2_prefactor_over_the_top_at_300_°C_per_s": "5.1e+12", "log10_rate_constant_per_s": {"rev-vdW-DF2": [5.2, 6.5, 7.5], "r²SCAN+rVV10": [4.5, 5.9, 7.0], "optB88-vdW": [5.5, 6.8, 7.7], "RPBE": [5.0, 6.4, 7.3], "range": [1.0, 0.9, 0.7], "range_without_RPBE": [1.0, 0.9, 0.7]}}, "backward": {"rev-vdW-DF2_zero_point_change_to_the_top_eV": 0.0, "rev-vdW-DF2_prefactor_over_the_top_at_300_°C_per_s": "4.6e+12", "log10_rate_constant_per_s": {"rev-vdW-DF2": [4.6, 6.0, 7.0], "r²SCAN+rVV10": [3.9, 5.4, 6.5], "optB88-vdW": [4.6, 6.0, 7.0], "RPBE": [4.5, 5.9, 6.9], "range": [0.7, 0.6, 0.5], "range_without_RPBE": [0.7, 0.6, 0.5]}}}, "in_rev-vdW-DF2": {"apart": {"SiHSiH*": "Si to 4 Ru (×2)", "SiH*": "Si to 4 Ru"}, "along_the_path": {"before": {"eV_against_the_top_on_the_structures_mesh": -0.72, "parting_Si1–Si3_Å": 2.85, "bonded": "Si to 4 Ru (×2)"}, "top": {"eV_against_the_top_on_the_structures_mesh": 0.0, "parting_Si1–Si3_Å": 3.05, "bonded": "Si to 4 Ru; Si to 3 Ru"}, "after": {"eV_against_the_top_on_the_structures_mesh": -0.17, "parting_Si1–Si3_Å": 3.31, "bonded": "Si to 4 Ru; Si to 3 Ru"}}, "at_the_top": {"bonds_to_the_slab_Å": {"Si1–Ru(s)": [2.42, 2.43, 2.43, 2.47], "Si3–Ru(s)": [2.29, 2.32, 2.79]}, "own_bonds_Å": {"Si1–H2": 1.5, "Si3–H4": 1.5}, "bader_charge_e": 0.84, "bader_charges_e": {"Si1": 0.98, "H2": -0.62, "Si3": 1.09, "H4": -0.61}, "work_function_eV": {"clean": 5.2, "with_it": 4.99}, "d_band_centre_of_the_bonded_atoms_when_clean_eV": -1.38, "largest_move_of_a_slab_atom_Å": 0.1, "wavenumbers_cm-1": "129i 233 246 267 329 386 437 496 537 553 2078 2104", "structure_Å": "Si1 0.00 0.00 1.37; H2 0.09 0.00 2.87; Si3 1.09 2.84 1.56; H4 0.91 2.79 3.04; Ru(s) 1.20 1.37 -0.23; Ru(s) 1.22 -1.34 -0.25; Ru(s) -1.52 1.45 0.07; Ru(s) -1.51 -1.37 0.05; Ru(s) 1.17 4.16 -0.31; Ru(s) 3.44 2.76 0.05"}}, "run_times": ["a search for a fragment's poses with the learned potential PET-MAD (60 atoms): 184 s on 16 vCPUs (Intel Xeon).", "a search for a step's saddles with the learned potential PET-MAD (60 atoms): 264 s on 16 vCPUs (Intel Xeon).", "rev-vdW-DF2 search for a saddle and its ends in our DFT code, with the learned potential PET-MAD choosing the steps (60 atoms): 235 s on 16 vCPUs (AMD EPYC).", "rev-vdW-DF2 relaxation of a slab in our DFT code (56 atoms): 27 s on 16 vCPUs (AMD EPYC).", "rev-vdW-DF2 single point on a slab in our DFT code, with a search for lower electronic states, 3 runs (56 to 60 atoms): 19 to 662 s each on 16 vCPUs (AMD EPYC, Intel Xeon).", "r²SCAN+rVV10 single point on a slab in our DFT code, with a search for lower electronic states, 2 runs (56 to 60 atoms): 134 to 453 s each on 16 vCPUs (AMD EPYC, Intel Xeon).", "optB88-vdW single point on a slab in our DFT code, with a search for lower electronic states, 2 runs (56 to 60 atoms): 45 to 65 s each on 16 vCPUs (AMD EPYC, Intel Xeon).", "RPBE single point on a slab in our DFT code, with a search for lower electronic states, 2 runs (56 to 60 atoms): 32 to 65 s each on 16 vCPUs (AMD EPYC, Intel Xeon).", "searches for saddles and their ends with a learned potential, and not DFT (60 atoms): 12 s on one shared H100.", "rev-vdW-DF2 force constants of an adsorbate by finite differences in our DFT code (60 atoms): 576 s on 16 vCPUs (Intel Xeon)."]}